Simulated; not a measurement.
{"material": "amorphous Hf₅₉Si₂₃Ta₁₁La₇ oxide", "family": "amorphous high-κ oxides", "design": {"base": "Hf", "second": "La", "second_percent": 7, "third": "Si", "third_percent": 23, "fourth": "Ta", "fourth_percent": 11, "nitrogen": 0}, "nominal_atomic_percent": {"Hf": 19.54, "La": 2.32, "O": 66.89, "Si": 7.62, "Ta": 3.64}, "method": "One cell of this glass, which learned potentials quenched from the melt and DFT then relaxed. One cell's values scatter about the glass's. Springs kept the hot anions from pairing. So fast a quench leaves more disorder than a real glass has, and the composition may really crystallise or unmix. VASP then calculated the cells in r²SCAN+rVV10 at one k-point, without spin. A cell counts as relaxed if no force is over 0.15 eV/Å. A learned potential proposes how the ions follow a strain or a field, and directions in which it slides are pinned. That can leave one cell's modulus a fifth too high. The moduli are Voigt's averages, an upper bound. Neighbours are counted within 1.32 times the cation's usual distance to its three nearest anions, and their means are over the cations. The mean bond length averages each kind of bond's median. The formation energy is from the elements' crystals and molecules, whose runs had their own cutoff and k-meshes, with no correction. The electrons' responses are plain r²SCAN's. The spectrum is of independent electrons on a finer mesh, with the empty bands raised by HSE06's shift. Tauc's line is fitted where α is 30,000 to 200,000 per cm, and no gap is given where it ends well below the cells' lowest transitions. The index is at 633 nm, from ε∞ in a finite field, with that spectrum's dispersion.", "check_against_measurements": {"summary": "Against measurements on dense films and bulk glasses of oxides and oxynitrides, this method's mean error, and its root-mean-square error in a change, were: density 1% low and 5% (45 cases); Young's modulus 18% low and 21% (29 cases); index 1% high and 3% (34 cases); dielectric constant κ 3% low and 37% (76 cases); Tauc gap 13% low and 23% (31 cases, and 1 with no value). Over amorphous materials of all sorts, they were 1% high and 2% for 50 bond lengths, and 1% high and 13% for 53 coordination numbers. No formation energy or thermal conductivity was compared.", "properties": {"density": {"bar": "met", "least_change_taken_as_resolved": "12%"}, "Young's modulus": {"bar": "missed, with an error in a change of 21% (23% among films), against a bar of 11% and 64% for predicting no change", "least_change_taken_as_resolved": "26%"}, "refractive index": {"bar": "missed, with an error in a change of 4.1% among films, against a bar of 3.5% and 19% for predicting no change", "least_change_taken_as_resolved": "7%"}, "dielectric constant κ": {"bar": "missed, with an error in a change of 37% (45% among films), against a bar of 15% and 90% for predicting no change", "least_change_taken_as_resolved": "57%"}, "Tauc gap": {"bar": "missed, with an error in a change of 23%, against a bar of 9% and 39% for predicting no change", "least_change_taken_as_resolved": "26%"}, "mean bond length": {"bar": "missed, with an error in a change of 2.7% among films, against a bar of 2% and 22% for predicting no change", "least_change_taken_as_resolved": "4%"}, "mean coordination number": {"bar": "missed, with an error in a change of 13% (15% among films), against a bar of 10% and 69% for predicting no change", "least_change_taken_as_resolved": "17%"}}}, "atoms_in_the_cell": {"Hf": 20, "La": 2, "O": 69, "Si": 8, "Ta": 4}, "density_g_per_cm3": 7.45, "youngs_modulus_gpa": 118.816, "mean_coordination": 5.794, "mean_bond_length_angstrom": 2.042, "formation_energy_ev_per_atom": -3.458, "static_dielectric_constant": 14.864, "refractive_index": 1.97, "tauc_gap_ev": 5.056, "bulk_modulus_gpa": 102.511, "shear_modulus_gpa": 45.46, "electronic_dielectric_constant": 3.773, "hse06_gap_between_levels_at_gamma_ev": 4.91, "failures": [], "structure_from_the_learned_potential": {"cubic_cell_side_angstrom": 10.961, "positions_angstrom": {"Hf": [[7.269, 5.227, 10.427], [6.347, 0.3, 6.24], [0.894, 0.598, 6.083], [0.051, 0.753, 9.803], [1.042, 8.159, 5.835], [3.613, 6.242, 4.959], [2.345, 9.857, 1.243], [9.002, 3.964, 3.106], [2.268, 4.94, 2.121], [9.976, 6.211, 0.45], [8.385, 3.182, 8.005], [9.239, 6.338, 8.255], [5.252, 10.47, 1.46], [3.875, 9.46, 4.833], [6.125, 5.641, 2.815], [6.151, 7.295, 7.31], [5.454, 10.011, 9.053], [0.483, 3.954, 9.832], [4.525, 7.101, 10.87], [1.837, 6.362, 8.487]], "La": [[0.419, 4.26, 5.736], [7.783, 1.482, 0.26]], "O": [[2.499, 4.736, 9.949], [3.543, 9.966, 8.657], [8.091, 1.352, 7.04], [6.6, 3.466, 7.129], [8.58, 4.812, 1.225], [10.866, 2.998, 2.811], [6.582, 9.241, 2.173], [1.274, 0.225, 8.118], [0.582, 4.917, 0.849], [6.776, 1.618, 4.669], [10.596, 9.855, 6.522], [2.068, 9.975, 5.608], [5.786, 7.969, 9.191], [7.22, 5.778, 8.449], [10.065, 1.165, 0.583], [10.269, 2.417, 9.064], [5.16, 5.628, 6.352], [4.361, 3.269, 5.716], [4.292, 0.513, 5.604], [3.757, 9.947, 2.832], [1.537, 2.141, 10.479], [6.243, 6.353, 0.98], [7.9, 6.99, 6.322], [2.148, 1.987, 5.24], [5.148, 5.121, 10.168], [5.947, 9.807, 4.66], [1.996, 5.168, 4.104], [5.637, 0.695, 8.012], [0.997, 4.48, 7.997], [1.106, 8.598, 2.03], [1.445, 8.465, 7.934], [8.738, 1.702, 2.983], [7.367, 3.214, 9.84], [6.213, 1.211, 2.001], [4.081, 4.024, 8.049], [1.387, 9.979, 10.273], [10.456, 6.84, 6.365], [10.174, 5.416, 4.024], [8.819, 3.308, 4.997], [10.421, 1.961, 6.402], [2.849, 3.154, 1.574], [9.478, 4.696, 9.72], [9.762, 7.488, 1.902], [6.846, 9.503, 7.397], [9.109, 8.367, 8.184], [4.141, 2.687, 10.311], [8.125, 8.293, 4.023], [3.548, 0.63, 0.661], [10.65, 0.626, 4.383], [9.32, 10.889, 9.073], [6.696, 3.589, 2.835], [4.433, 2.062, 3.547], [2.124, 6.385, 6.45], [4.562, 8.083, 6.213], [1.399, 0.482, 2.028], [6.319, 10.736, 10.695], [5.583, 7.403, 3.784], [8.301, 10.564, 5.537], [4.152, 9.071, 0.35], [8.48, 6.877, 10.299], [2.614, 7.878, 4.409], [9.948, 10.143, 2.372], [3.375, 7.115, 9.305], [4.334, 5.134, 3.389], [9.353, 4.635, 7.12], [10.653, 8.185, 4.223], [0.144, 6.548, 9.572], [3.245, 6.399, 1.243], [7.8, 5.665, 3.906]], "Si": [[10.556, 8.688, 2.625], [6.619, 8.69, 3.674], [2.992, 2.117, 0.355], [6.048, 2.166, 3.308], [5.172, 4.058, 6.863], [3.753, 1.954, 5.023], [1.982, 9.788, 8.723], [3.978, 4.141, 9.636]], "Ta": [[9.092, 6.857, 4.816], [10.657, 1.1, 2.451], [8.929, 9.993, 7.436], [8.946, 1.431, 5.074]]}}, "structure_relaxed_by_dft": {"cubic_cell_side_angstrom": 10.956, "positions_angstrom": {"Hf": [[7.282, 5.21, 10.412], [6.326, 0.32, 6.247], [0.876, 0.593, 6.092], [0.059, 0.749, 9.808], [1.039, 8.16, 5.836], [3.611, 6.246, 4.956], [2.354, 9.829, 1.252], [8.984, 3.975, 3.113], [2.282, 4.952, 2.116], [9.989, 6.219, 0.454], [8.424, 3.176, 7.996], [9.235, 6.348, 8.238], [5.254, 10.456, 1.448], [3.868, 9.457, 4.827], [6.108, 5.65, 2.801], [6.136, 7.293, 7.322], [5.448, 10.013, 9.053], [0.48, 3.959, 9.821], [4.552, 7.1, 10.836], [1.852, 6.342, 8.465]], "La": [[0.421, 4.233, 5.707], [7.793, 1.48, 0.265]], "O": [[2.494, 4.718, 9.93], [3.537, 9.915, 8.638], [8.072, 1.325, 7.06], [6.634, 3.467, 7.105], [8.592, 4.801, 1.221], [10.867, 3.002, 2.856], [6.585, 9.231, 2.172], [1.271, 0.221, 8.118], [0.584, 4.903, 0.844], [6.765, 1.631, 4.668], [10.588, 9.85, 6.529], [2.063, 9.978, 5.622], [5.816, 7.979, 9.21], [7.209, 5.78, 8.446], [10.076, 1.18, 0.593], [10.275, 2.412, 9.057], [5.178, 5.629, 6.333], [4.363, 3.276, 5.715], [4.285, 0.523, 5.587], [3.762, 9.913, 2.823], [1.534, 2.132, 10.477], [6.251, 6.357, 0.969], [7.876, 6.985, 6.324], [2.129, 1.995, 5.255], [5.162, 5.092, 10.196], [5.943, 9.81, 4.668], [1.985, 5.181, 4.095], [5.584, 0.711, 8.009], [0.994, 4.479, 7.977], [1.085, 8.581, 2.018], [1.432, 8.442, 7.949], [8.731, 1.715, 2.98], [7.392, 3.193, 9.826], [6.202, 1.201, 2.012], [4.122, 4.036, 8.048], [1.384, 9.962, 10.278], [10.448, 6.853, 6.375], [10.168, 5.416, 4.029], [8.8, 3.319, 5.003], [10.385, 1.952, 6.424], [2.844, 3.158, 1.57], [9.458, 4.682, 9.681], [9.728, 7.484, 1.919], [6.822, 9.522, 7.407], [9.072, 8.37, 8.174], [4.139, 2.674, 10.307], [8.124, 8.301, 4.044], [3.534, 0.615, 0.672], [10.641, 0.637, 4.398], [9.319, 10.887, 9.082], [6.675, 3.599, 2.834], [4.411, 2.084, 3.542], [2.131, 6.388, 6.434], [4.56, 8.083, 6.206], [1.408, 0.458, 2.058], [6.322, 10.741, 10.69], [5.581, 7.401, 3.786], [8.292, 10.566, 5.533], [4.15, 9.071, 0.318], [8.5, 6.859, 10.288], [2.612, 7.885, 4.406], [9.936, 10.153, 2.394], [3.469, 7.016, 9.212], [4.305, 5.151, 3.356], [9.356, 4.647, 7.097], [10.651, 8.179, 4.229], [0.158, 6.511, 9.572], [3.233, 6.421, 1.198], [7.788, 5.674, 3.892]], "Si": [[10.535, 8.686, 2.632], [6.618, 8.693, 3.681], [2.987, 2.109, 0.358], [6.028, 2.173, 3.305], [5.202, 4.061, 6.851], [3.735, 1.966, 5.023], [1.972, 9.777, 8.725], [3.986, 4.133, 9.635]], "Ta": [[9.085, 6.852, 4.824], [10.668, 1.107, 2.46], [8.908, 10.01, 7.434], [8.925, 1.436, 5.064]]}}, "run_times": ["melt and quench on the learned potential PET-MAD-S 1.6 (with VASP's single points, to correct its pressure), 6 runs (97 to 103 atoms): 5,239 to 7,004 s each on 4 vCPUs (AMD EPYC, Intel Xeon).", "r²SCAN+rVV10 relaxation in VASP, 6 runs (97 to 103 atoms): 524 to 2,275 s each on 16 vCPUs (AMD EPYC, Intel Xeon).", "r²SCAN response to a field in VASP, 4 runs (97 to 103 atoms): 1,368 to 3,662 s each on 16 vCPUs (AMD EPYC, Intel Xeon).", "r²SCAN+rVV10 force constants in VASP, 4 runs (97 to 103 atoms): 525 to 723 s each on 16 vCPUs (AMD EPYC, Intel Xeon).", "r²SCAN+rVV10 elastic constants in VASP, 6 runs (97 to 103 atoms): 1,335 to 1,635 s each on 16 vCPUs (AMD EPYC, Intel Xeon).", "HSE06 levels in VASP, 4 runs (97 to 103 atoms): 300 to 457 s each on 16 vCPUs (AMD EPYC, Intel Xeon).", "r²SCAN optical spectrum in VASP, 4 runs (97 to 103 atoms): 629 to 1,157 s each on 16 vCPUs (AMD EPYC, Intel Xeon)."]}